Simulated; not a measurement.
{"formula": "V4InC2P", "space_group": "P-6m2", "property": "orbital make-up of the electronic states", "method": {"name": "r²SCAN, with Löwdin's projections of the states", "program": "our DFT code", "known_error": "In our tests on 61 crystals, our DFT code and VASP agreed within 0.05 eV on a centre and 1 point on a share nine times in ten, but another choice of orbitals often changes a share by 10 to 60% of itself, and typically moves a centre by 0.1 eV, or by 0.3 for an early metal's d and 0.7 for a metal's p."}, "notes": ["Our DFT code projects the states on free atoms' orbitals, made orthogonal by Löwdin's method, and our own script averages over energy, so counts and shares are approximate.", "A shell's centre is the mean energy of the middle 80% of its filled states, over all its element's atoms, and its marks are the means around their 10% and 90% points. Its count includes its share of the bonds, so a formally empty shell has one too.", "Energies are from the Fermi level, and states are counted down to −17 eV. A shell may have gaps between its marks, so its centre is a mean and needn't be a level. Weight in a distant band can pull a mark far out, and the centre too.", "Densities of states are of both spins, and are converged to about 5%, except beside narrow peaks and in dips. Those at the Fermi level are averaged over about 0.1 eV, so beside a steep edge they take in its tail.", "The rest of the states lies in shells that aren't named, such as most elements' outer s, or in no orbital, as between the atoms. Most metals' empty p shells aren't projected on, so their neighbours' counts and shares take in part of that weight.", "These states are calculated without spin–orbit coupling, which would split In 5p."], "structure": {"cell": {"a": 3.03, "c": 12.197}, "sites": [["V", "2g", 0, 0, 0.3665], ["V", "2h", "1/3", "2/3", 0.1912], ["In", "1a", 0, 0, 0], ["C", "2i", "2/3", "1/3", 0.273], ["P", "1d", "1/3", "2/3", 0.5]], "relaxed_in": "r²SCAN", "starting_structure": "a calculated one from the Open Quantum Materials Database"}, "values": {"filled_shells": {"V 3d": {"electrons_per_atom": 3.9, "centre_eV": -2.82, "lower_mark_eV": -6.9, "upper_mark_eV": -0.5}, "In 5s": {"electrons_per_atom": 1.1, "centre_eV": -6.18, "lower_mark_eV": -9.5, "upper_mark_eV": -2.6}, "In 5p": {"electrons_per_atom": 2.3, "centre_eV": -3.69, "lower_mark_eV": null, "upper_mark_eV": -1.5}, "C 2p": {"electrons_per_atom": 3.3, "centre_eV": -4.6, "lower_mark_eV": -6.2, "upper_mark_eV": -3.5}, "P 3p": {"electrons_per_atom": 3.6, "centre_eV": -4.54, "lower_mark_eV": -7.4, "upper_mark_eV": -1.8}}, "states_at_the_fermi_level_per_eV_per_atom": 0.56, "mean_states_per_eV_per_atom_in_ranges_from_the_fermi_level": {"−1.5 to 0 eV": 0.44, "−0.3 to 0 eV": 0.48, "0 to 0.3 eV": 0.65, "0 to 1.5 eV": 0.93}, "shares_at_the_fermi_level_percent": {"V 3d": 92, "In 5p": 3, "C 2p": 2, "P 3p": 1, "the rest": 3}, "states_at_the_fermi_level_per_eV_per_atom_of_its_element": {"V 3d": 1.03, "In 5s": 0.013, "In 5p": 0.11, "C 2p": 0.043, "P 3p": 0.049}}, "ground_state": {"method": "r²SCAN", "program": "our DFT code", "energy_above_hull_meV_per_atom": 40, "magnetic_order": "none"}, "notes_on_the_results": {"notes": ["Part of In 5p lies far down, among the s bands, which pull its lower mark down to −8.2 eV, so that isn't given as a value.", "Within 1.5 eV of the Fermi level the density of states, per eV and atom and averaged over about 0.1 eV, is highest (1.65) at +1.40 eV. Within 1.5 eV of the Fermi level it is lowest (0.27) at −0.70 eV."]}, "run_times": {"this_property": ["Our DFT code, r²SCAN single point with density of states (8 atoms, 507 k-points, 3,750-point k-mesh for the density of states): 44 s on 4 vCPUs (AMD EPYC)."]}}